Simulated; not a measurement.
{"formula": "LaMoN3", "space_group": "R3c", "property": "large polarons", "method": {"name": "r²SCAN, by Fröhlich's model and Feynman's solution of it, from the band masses, the Born charges and the vibrations at Γ", "program": "dft", "known_error": "In our tests on six simple semiconductors and halides, the electrons' coupling lay within 20% of the value that follows from measurements in five (listed by Devreese, arXiv:cond-mat/0004497) and was half of it in CuCl (whose measured phonon we took from memory), and holes, edges of d or f bands and compounds of Pb, Bi or Po weren't tested."}, "notes": ["Masses are in electron masses, at the polar phonons' energy from each band edge, and α is the Fröhlich coupling. The model leaves out short-range forces, which can trap a carrier whatever its α.", "Here k is in the reciprocal vectors of the cell that is given.", "The remaining notes are on the crystal's structure and ground state.", "The gap in r²SCAN is typically 20 to 30% too narrow, by our tests."], "caution": "Some of these results are doubtful; see the notes after them.", "values": {"electron_frohlich_coupling": 1.04, "electron_polaron_binding_meV": 72, "electron_polaron_mass_m_e": 1.1, "hole_frohlich_coupling": 1.16, "hole_polaron_binding_meV": 79, "hole_polaron_mass_m_e": 1.6, "mean_longitudinal_polar_phonon_meV": 67}, "structure": {"cell": {"a": 5.694, "c": 14.031}, "sites": [["La", "6a", 0, 0, 0], ["Mo", "6a", 0, 0, 0.247], ["N", "18b", 0.1147, 0.335, 0.3561]], "relaxed_in": "r²SCAN", "starting_structure": "a calculated one from the Materials Project"}, "ground_state": {"method": "r²SCAN", "program": "dft", "energy_above_hull_meV_per_atom": 0, "magnetic_order": "none"}, "notes_on_the_results": {"notes": ["ε∞ is 11.79 and ε₀ is 66.9, and 1/ε∞ − 1/ε₀, as a mean over directions, is 0.0690. The longitudinal polar modes that screen most lie between 22 and 102 meV. One mean stands for them only roughly.", "Electrons, at a point near k = (0.42, 0.03, 0.56): the conductivity mass is 0.85, and α uses ⟨√m⟩² = 1.1. Summed over the polar modes, α is 1.04, and with a mean phonon of 68 meV the length √(ħ/2mω) is 7.2 Å. The polaron is bound by 71.6 meV, and its mass is 1.1. With the band's anisotropy, the coupling adds to the polaron's mass, to first order, as α = 1.32 would in a round band. By direction and band, the masses run from about 0.44 to 4.4 or more, so one mass stands for them only roughly. At 0.40 Å⁻¹ from this edge the band is still within 0.04 eV of it, where even the heaviest fitted mass would put it 0.14 eV away. So the band is flatter along that way than the model takes it to be, or has another valley there, and these carriers' values are rough. Another valley at a point near k = (0, 0.19, 0.26), 0.10 eV further from the gap, is left out.", "Holes, at the zone-boundary point k = (0, 0.5, 1): the conductivity mass is 1.3, and α uses ⟨√m⟩² = 1.3. Summed over the polar modes, α is 1.16, and with a mean phonon of 67 meV the length √(ħ/2mω) is 6.6 Å. The polaron is bound by 79.5 meV, and its mass is 1.6.", "Each band within 0.12 eV of an edge is calculated out to 0.4 Å⁻¹ from it, and interpolated smoothly between the calculated directions. The conductivity mass is from the carriers' mean squared speed in those bands, by Boltzmann's weights. Their kT is set to two fifths of the phonons' energy, so that a parabolic band's current would be carried at that energy.", "For the coupling and the range of masses, a band is taken as a parabola in each direction, which understates α and the polaron's mass where it flattens further out. Where it doesn't reach the phonons' energy, the parabola is fitted where it comes nearest to that, and is rough. In the coupling, a split-off band counts by its Boltzmann factor at 300 K, or is left out if it's over 0.04 eV away and flat in some direction. A polaron's mass is the conductivity mass times the factor that Feynman's whole solution gives for the ellipsoid that best fits its band.", "With so narrow a calculated gap, ε∞ and a light band's mass can be far off, and the polarons' values with them."]}, "run_times": {"this_property": ["r²SCAN DFPT Γ-point phonons, permittivity and Born charges with their ground state (10 atoms, 5×5×5 k-mesh, further k-points of its own for the field's response): 26 s on 16 vCPUs (AMD EPYC).", "r²SCAN single point with band energies (10 atoms, 4×4×4 k-mesh, bands at 393 k-points): 12 s on 16 vCPUs (Intel Xeon).", "r²SCAN single point with band energies, 5 runs (10 atoms, 4×4×4 k-mesh): from 7 s (bands at 4 k-points) to 13 s (bands at 1 k-point) on 4 vCPUs, summing to 48 s.", "r²SCAN single point with band energies (10 atoms, 4×4×4 k-mesh, bands at 393 k-points): 94 s on 4 vCPUs (Intel Xeon).", "Together these used 20 vCPU-minutes."]}}